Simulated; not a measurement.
{"formula": "NiMn2S4", "space_group": "C2/m", "property": "magnetic ground state among collinear orders", "method": {"name": "r²SCAN", "program": "dft", "known_error": "On metals of V to Ni other than oxides and halides in our tests, it told rightly whether a magnet has a net moment or is an antiferromagnet in 82 of 96, made strong magnets' net moments 14% too large on average, and gave moments to 13 of 22 that have no magnetic order. Its competing phases and elements may have used any of our builds. Put on one zero, their energies agreed within 0.13 meV per atom in nine of ten, but about one magnetic run in fifty ended in another state."}, "notes": ["The moments are spins alone, and a site's is that within a sphere whose radius is about 0.4 of its atom's shortest bond.", "A label such as S1 counts that element's sites, in the structure's order.", "The polarisation is averaged over about 0.1 eV.", "Without a U, r²SCAN can turn an insulating sulfide or selenide with moments into a metal, as r²SCAN did GaV₄S₈ in our tests, though most such metals had no gap in HSE06 either.", "r²SCAN can give a metal moments that are too large, or that the real one lacks, and can choose the wrong order."], "caution": "Some of these results are doubtful; see the notes after them.", "values": {"magnetic_order": "ferrimagnetic", "kind_of_order_is_decided_in_this_method": true, "net_moment_μB_per_formula_unit": 6.0, "magnetisation_T": 0.61, "site_moments_μB": {"Ni": -1.17, "Mn": 3.63, "S1": -0.14, "S2": -0.13}, "spin_polarisation_at_fermi_level_percent": 100, "whole_band_gap_of_the_insulating_spin_eV": 0.84, "list_of_orders": [{"order": "parallel spins on Mn with Ni opposed", "energy_meV_per_magnetic_atom": 0}, {"order": "spins opposed in none of the Mn–Mn pairs at 3.31 Å, all at 3.65 Å and all at 5.18 Å", "energy_meV_per_magnetic_atom": 54}, {"order": "spins opposed in all of the Mn–Mn pairs at 3.31 Å, none at 3.65 Å and all at 5.18 Å", "energy_meV_per_magnetic_atom": 69}, {"order": "spins opposed in all of the Mn–Mn pairs at 3.31 Å, all at 3.65 Å and all at 5.18 Å", "energy_meV_per_magnetic_atom": 72}]}, "structure": {"cell": {"a": 12.307, "b": 3.484, "c": 5.991, "beta": 117.04}, "sites": [["Ni", "2a", 0, 0, 0], ["Mn", "4i", 0.2636, 0, 0.2792], ["S", "4i", 0.118, 0, 0.4441], ["S", "4i", 0.3691, 0, 0.0237]], "relaxed_in": "r²SCAN", "starting_structure": "a calculated one from the Alexandria database"}, "ground_state": {"method": "r²SCAN", "program": "dft", "energy_above_hull_meV_per_atom": 52}, "notes_on_the_results": {"notes": ["By their coarse meshes of k-points, the list's energies can be several meV off.", "Another structure of this formula, one built by analogy with a form of NiCo₂S₄, in space group Fd-3m, lies 50 meV per atom below the crystal.", "Spins are opposed in all of the Mn–Ni pairs at 2.90 Å and in none of the Mn–Mn pairs at 3.31 Å.", "This is the lowest state found from 15 collinear starts. The list's distances and energies, per Ni or Mn atom, are from rougher runs with fewer k-points, on the structure relaxed from parallel spins. With the two compared states relaxed and with the full k-points, the best other state whose large spins aren't parallel lies 52 meV per Ni or Mn atom higher. The list leaves out further states, from +81 up.", "It is a half-metal, with its gap in the minority spin."]}}